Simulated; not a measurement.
{"formula": "K2FeIrO6", "space_group": "Fm-3m", "property": "orbital make-up of the electronic states", "method": {"name": "r²SCAN+U (U = 2.5 eV on Fe), with Löwdin's projections of the states", "program": "our DFT code", "known_error": "In our tests on eleven compounds of Cr to Ni, VASP's U, which acts on other orbitals than our DFT code's, gave the d states 1 to 9 points more of the valence edge, in one made the lowest empty state another band's, and moved the d states' centre up by up to 0.4 eV and the anion's p down by up to 0.6 in the five where those were compared, while another choice of orbitals often changes a share by 10 to 60% of itself."}, "notes": ["Our DFT code projects the states on free atoms' orbitals, made orthogonal by Löwdin's method, and our own script averages over energy, so counts and shares are approximate.", "A shell's centre is the mean energy of the middle 80% of its filled states, over all its element's atoms, and its marks are the means around their 10% and 90% points. Its count includes its share of the bonds, so a formally empty shell has one too.", "What a shell has below the lowest energy that is counted, as in the 2s bands of N, O and F, is left out, so its count can be short.", "Energies are from the Fermi level, and states are counted down to −12 eV, or −17 for K 3p. A shell may have gaps between its marks, so its centre is a mean and needn't be a level. Weight in a distant band can pull a mark far out, and the centre too.", "The U lowers the filled states of the shell that it acts on and raises the empty ones, so these figures depend on its size.", "Densities of states are of both spins, and are converged to about 5%, except beside narrow peaks and in dips. Those at the Fermi level are averaged over about 0.1 eV, so beside a steep edge they take in its tail.", "The empty d shell of K isn't projected on, though those of Ca, Sr and Ba are. So the other atoms' figures take in part of that weight, and can read up to about a fifth higher than they would beside one of those three.", "The rest of the states lies in shells that aren't named, such as most elements' outer s, or in no orbital, as between the atoms. Most metals' empty p shells aren't projected on, so their neighbours' counts and shares take in part of that weight.", "These states are calculated without spin–orbit coupling, which would split Ir 5d.", "The remaining notes are on the crystal's structure and ground state.", "The magnetic orders were compared without spin–orbit coupling, which is strong on Ir, and can change which is lowest.", "r²SCAN+U can choose the wrong magnetic order, or give one to a crystal that really has none."], "caution": "The crystal's structure or ground state is in some doubt; see the notes after the results.", "structure": {"cell": {"a": 7.833}, "sites": [["K", "8c", 0.25, 0.25, 0.25], ["Fe", "4a", 0, 0, 0], ["Ir", "4b", 0.5, 0.5, 0.5], ["O", "24e", 0.2576, 0, 0]], "relaxed_in": "r²SCAN+U (U = 2.5 eV on Fe)", "starting_structure": "a calculated one from the Open Quantum Materials Database"}, "values": {"filled_shells": {"K 3p": {"electrons_per_atom": 5.9, "centre_eV": -11.55, "lower_mark_eV": -11.7, "upper_mark_eV": -11.3}, "Fe 3d": {"electrons_per_atom": 5.7, "centre_eV": -6.01, "lower_mark_eV": -7.9, "upper_mark_eV": -2.1}, "Ir 5d": {"electrons_per_atom": 5.9, "centre_eV": -5.83, "lower_mark_eV": -7.6, "upper_mark_eV": -1.4}, "O 2p": {"electrons_per_atom": 4.9, "centre_eV": -2.97, "lower_mark_eV": -6.8, "upper_mark_eV": -0.9}}, "states_at_the_fermi_level_per_eV_per_atom": 0.42, "mean_states_per_eV_per_atom_in_ranges_from_the_fermi_level": {"−1.5 to 0 eV": 0.55, "−0.3 to 0 eV": 0.35, "0 to 0.3 eV": 0.34, "0 to 1.5 eV": 0.27}, "shares_at_the_fermi_level_percent": {"O 2p": 62, "Ir 5d": 33, "Fe 3d": 2, "the rest": 3}, "states_at_the_fermi_level_per_eV_per_atom_of_its_element": {"Fe 3d": 0.08, "Ir 5d": 1.4, "O 2p": 0.43}}, "ground_state": {"method": "r²SCAN+U", "program": "our DFT code", "energy_above_hull_meV_per_atom": 40, "magnetic_order": "antiferromagnetic"}, "notes_on_the_results": {"notes": ["Within 1.5 eV of the Fermi level the density of states, per eV and atom and averaged over about 0.1 eV, is highest (1.05) at −1.35 eV. Within 1.5 eV of the Fermi level it is lowest (0.000) at the upper end of that range.", "The remaining notes are on the crystal's structure and ground state.", "In its magnetic order, a distortion shifts atoms by up to 0.07 Å, which is averaged out in the structure that is given.", "The electrons with a U may settle in several states, and this is the lowest that a search found in this cell.", "The crystal comes out as a metal with its U, which suits insulators: a U favours moments, and an order of charges or orbitals that would open a gap can be missed."]}, "run_times": {"this_property": ["Our DFT code, r²SCAN+U single point with density of states (20 atoms, 8×8×8 k-mesh, 14×14×14 k-mesh for the density of states, spin-polarised): 5.3 min on 16 vCPUs (Intel Xeon)."]}}